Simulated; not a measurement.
{"material": "amorphous SiO₂/largely crystalline HfO₂ with an oxide layer of Ho, at 10.9×10¹⁴ cations/cm²", "family": "thinner and thicker dipole layers between amorphous silica and largely crystalline hafnia", "design": {"dopant": "Ho", "codopant": null, "share": 50, "cations": 12}, "added_cations_1e14_per_cm2": {"Ho": 10.88}, "method": "Learned potentials made this structure. NEP89 quenched the two films, and PET-MAD relaxed them, and then, with every mass set to 25 u, melted the middle of the stack at 5000 K, held it at 3200 K for 4.5 ps, cooled it to 1400 K in 9 ps and then to 100 K, and relaxed it. r²SCAN in our DFT code at 500 eV (PAW, Γ point, dipole correction) then relaxed it for up to 12 steps, towards 0.12 eV/Å. Atoms tagged 0 stayed where the potentials put them, and those tagged 2 moved as one body. The undoped stacks' and crystalline oxides' values were calculated beforehand in our DFT code, with the same PAW files. A threshold shift is the vacuum step of a blank, which is the same stack with a layer of HfO₂, less this stack's. The learned potential is poor for open 4f shells, so it melted Y in place of Ho, and only the DFT relaxation tells the two apart. There Ho is trivalent, with its 4f electrons held in the core, so their levels are left out of the gap. The blank's layer has as many cations as this one. What HSE06 adds to the blank is taken from a blank with eight. No cell was tested for whether bonds still join the silica to the hafnia.", "check_against_measurements": "At this dose the method failed its check. With La, Al and Y, mean shifts from the blank were 0.37 V off, where predicting no shift gives 0.29, though the three came out in the measured order. From the stack with no layer, which wasn't the check's zero, they were 0.20 V off. The measured values were interpolated or scaled from other doses, and the other elements and quantities are unchecked at this one. No measured shift was compared for Ho.", "limits": "There is no silicon channel, gate metal or fixed charge, and the layer was put at the interface by hand. The potentials have no explicit long-range electrostatics. PET-MAD's energies favour large dipoles more than r²SCAN's do, so it probably exaggerates differences between layers. The slab's free faces can set its gap. The melt's height is fixed by an assumed volume for each oxide, which the added thickness mostly repeats.", "note": "This is one small glass. Its step scatters from glass to glass by 0.6 to 1.2 V, depending on the layer, so only the mean of many is a prediction. A state's shares are as our DFT code divides it among the atoms, and another division would give other shares.", "caution": "Some of these results are doubtful; see the notes after them.", "zero_of_the_shifts": "The blank only adds HfO₂ to HfO₂, which should shift nothing, yet its vacuum step lies 0.41 ± 0.05 V from that of the stack with no layer, for an unknown cause. So the zero of these shifts is unsure by about that much, and those from the blank were mostly more negative than the measured ones.", "threshold_shift_of_all_cells_V": {"mean": -0.715, "standard_error": 0.075, "cells": 128, "mean_from_the_stack_with_no_layer": -0.305}, "r2SCAN": {"vacuum_step_hafnia_less_silica_eV": -1.577, "slab_gap_eV": 3.591, "highest_filled_state_shares": {"O": 0.94, "Si": 0.0, "Hf": 0.02, "Ho": 0.04}, "lowest_empty_state_shares": {"O": 0.39, "Si": 0.0, "Hf": 0.61, "Ho": 0.0}, "threshold_shift_V": 0.224, "largest_force_left_eV_per_angstrom": 0.091, "dopants": {"Ho": {"effective_coordination_number": 5.18, "oxygen_bond_angstrom": 2.24, "share_of_its_oxygens_on_Si": 0.37, "share_of_its_oxygens_on_Hf": 0.5}}, "Si_O_Si_bridges": 43, "oxygens_on_one_Si": 10, "O_O_bonds": 0}, "structure_from_the_learned_potentials": {"cell_angstrom": [10.5, 10.5, 31.0], "elements": "O O O O Si Si O Si Si Si Si O O Si O O O O Si O O O Si O O O Si Si O Si Si Si Si O O O O Si O O O Si O Si O O O O Si O O O O O O Si Si O Si O O O O O Si O O O O Si O O Hf O O O O O O O O O O O O O O Hf O Hf O Hf O O Hf O O O O O Hf Hf O Hf O O O O O Hf O Hf Hf Hf O Hf O Hf O Hf O O O O O O Hf Hf Hf O Hf O O O Hf Hf Hf O O O O Hf Hf O Ho Ho Ho O O Ho O Ho Ho O O O Ho O Ho O O O Ho O O O Ho O O O O Ho Ho O", "tags": "111001101011111101001001001001000101011101111011100000110100111010100101112111121122211222112212121121212222222112221212121211122212112121121112111111111111111111111111111111", "positions_angstrom": [[1.432, 5.216, 11.441], [10.086, 7.696, 12.014], [1.754, 4.273, 14.002], [1.158, 9.436, 7.484], [10.282, 9.322, 8.29], [6.277, 5.408, 12.825], [4.604, 1.183, 12.458], [3.871, 9.848, 6.798], [1.3, 3.987, 12.487], [7.702, 5.45, 6.749], [3.927, 0.184, 9.662], [3.962, 7.049, 10.945], [0.787, 6.984, 9.709], [7.313, 9.586, 14.334], [4.17, 9.085, 12.676], [2.329, 2.896, 11.789], [6.388, 6.367, 6.55], [2.297, 1.063, 13.515], [8.786, 3.986, 9.143], [4.925, 8.612, 6.628], [10.273, 4.524, 9.453], [4.45, 1.598, 9.119], [5.206, 7.167, 7.311], [6.114, 9.013, 15.241], [5.641, 7.363, 8.876], [8.546, 9.056, 5.71], [3.171, 7.866, 12.088], [4.771, 2.083, 7.606], [7.656, 3.997, 6.015], [1.05, 5.417, 9.87], [1.164, 9.407, 5.872], [3.706, 4.853, 8.206], [9.131, 0.048, 6.113], [4.782, 4.974, 9.423], [3.899, 6.18, 7.271], [8.184, 3.576, 10.592], [9.299, 10.493, 7.743], [8.597, 3.656, 12.162], [6.645, 9.941, 12.823], [2.704, 7.119, 13.427], [9.624, 7.906, 7.829], [2.956, 1.456, 12.101], [1.942, 8.622, 11.393], [8.831, 1.654, 14.177], [5.184, 10.009, 10.478], [0.422, 7.996, 5.464], [2.784, 0.547, 10.768], [6.284, 6.037, 11.291], [5.214, 6.379, 10.14], [3.931, 3.467, 7.374], [6.352, 2.299, 7.474], [4.395, 0.877, 6.563], [0.125, 0.099, 5.406], [2.744, 9.601, 5.613], [8.634, 8.72, 14.414], [1.018, 0.569, 14.423], [9.46, 7.758, 6.194], [7.646, 0.683, 14.793], [7.792, 2.586, 6.82], [8.871, 6.288, 5.974], [7.853, 4.873, 12.936], [7.974, 2.318, 12.92], [5.838, 6.428, 13.974], [8.246, 1.367, 5.831], [5.252, 10.158, 12.079], [8.867, 2.793, 8.032], [0.898, 1.285, 15.847], [2.251, 5.004, 8.905], [7.91, 5.144, 8.355], [0.487, 8.152, 10.805], [3.472, 9.816, 8.386], [10.444, 9.392, 9.886], [2.166, 2.498, 19.656], [2.964, 7.77, 20.008], [1.502, 9.514, 25.591], [2.782, 4.996, 16.548], [4.679, 0.917, 15.492], [5.873, 4.059, 19.616], [5.648, 6.182, 21.151], [6.744, 6.015, 25.593], [10.107, 0.824, 13.626], [0.278, 6.244, 21.559], [1.816, 7.763, 23.774], [9.56, 9.518, 25.541], [9.556, 6.023, 25.548], [3.389, 0.571, 19.841], [0.788, 2.486, 18.236], [5.597, 0.766, 25.162], [4.347, 4.273, 23.581], [8.189, 6.019, 24.072], [5.635, 9.325, 21.134], [4.412, 7.792, 21.481], [4.347, 0.766, 23.576], [7.072, 4.268, 23.778], [5.954, 7.583, 16.781], [7.071, 0.767, 23.777], [0.683, 7.477, 16.168], [4.303, 6.026, 25.539], [8.258, 7.479, 19.821], [0.864, 3.948, 20.627], [5.601, 4.267, 25.165], [4.759, 0.739, 21.359], [7.071, 7.767, 23.78], [4.632, 4.144, 21.402], [1.82, 0.766, 23.774], [9.599, 0.767, 23.587], [9.558, 2.517, 25.542], [6.746, 9.517, 25.594], [1.817, 4.27, 23.768], [2.935, 9.515, 24.058], [4.304, 9.518, 25.531], [9.755, 0.602, 21.486], [1.944, 9.64, 20.256], [0.354, 0.765, 25.169], [9.598, 4.27, 23.589], [5.596, 7.766, 25.166], [0.298, 9.187, 21.33], [0.355, 4.266, 25.169], [8.381, 4.469, 19.848], [0.352, 7.764, 25.172], [0.928, 6.511, 18.817], [1.501, 6.012, 25.592], [8.374, 9.549, 21.893], [1.501, 2.519, 25.585], [3.263, 4.399, 19.818], [1.072, 9.419, 18.517], [7.338, 2.517, 19.881], [2.937, 6.017, 24.06], [8.187, 9.517, 24.07], [4.304, 2.518, 25.53], [9.605, 4.432, 21.458], [6.745, 2.517, 25.589], [6.02, 0.939, 19.636], [0.989, 1.029, 20.617], [8.189, 2.517, 24.068], [9.376, 7.715, 21.518], [2.936, 2.518, 24.056], [5.886, 2.508, 21.62], [8.76, 2.516, 21.789], [9.599, 7.764, 23.588], [8.318, 5.991, 22.025], [1.839, 5.801, 20.387], [6.849, 5.917, 19.542], [4.346, 7.766, 23.578], [2.404, 7.593, 17.465], [3.747, 9.466, 14.996], [5.733, 2.348, 14.35], [7.569, 2.557, 17.944], [9.884, 5.026, 16.756], [10.264, 0.475, 17.77], [5.721, 3.912, 15.895], [0.958, 3.687, 16.283], [0.101, 7.868, 14.101], [3.204, 9.542, 21.987], [3.516, 2.423, 18.102], [8.798, 0.859, 19.751], [3.797, 5.542, 14.562], [1.411, 9.519, 14.503], [9.659, 7.152, 17.642], [5.876, 9.074, 18.013], [3.27, 9.568, 17.039], [10.199, 3.581, 12.413], [7.964, 4.129, 16.589], [8.836, 9.325, 17.76], [3.204, 5.963, 21.975], [9.14, 2.802, 15.24], [7.399, 9.6, 19.438], [5.2, 6.378, 18.36], [5.219, 4.155, 13.063], [7.506, 6.307, 17.399], [3.31, 2.531, 21.748], [4.607, 0.554, 17.739], [4.458, 4.294, 17.732], [4.135, 7.312, 15.954]]}, "structure_after_r2SCAN": {"cell_angstrom": [10.5, 10.5, 31.0], "elements": "O O O O Si Si O Si Si Si Si O O Si O O O O Si O O O Si O O O Si Si O Si Si Si Si O O O O Si O O O Si O Si O O O O Si O O O O O O Si Si O Si O O O O O Si O O O O Si O O Hf O O O O O O O O O O O O O O Hf O Hf O Hf O O Hf O O O O O Hf Hf O Hf O O O O O Hf O Hf Hf Hf O Hf O Hf O Hf O O O O O O Hf Hf Hf O Hf O O O Hf Hf Hf O O O O Hf Hf O Ho Ho Ho O O Ho O Ho Ho O O O Ho O Ho O O O Ho O O O Ho O O O O Ho Ho O", "tags": "111001101011111101001001001001000101011101111011100000110100111010100101112111121122211222112212121121212222222112221212121211122212112121121112111111111111111111111111111111", "positions_angstrom": [[1.385, 5.2, 11.419], [9.994, 7.564, 11.916], [1.693, 4.167, 13.907], [1.158, 9.436, 7.484], [10.282, 9.322, 8.29], [6.257, 5.307, 12.924], [4.553, 1.143, 12.381], [3.871, 9.848, 6.798], [1.253, 3.912, 12.388], [7.702, 5.45, 6.749], [3.928, 0.182, 9.635], [3.86, 7.065, 10.792], [0.8, 6.985, 9.658], [7.253, 9.46, 14.216], [4.14, 9.039, 12.571], [2.314, 2.866, 11.674], [6.388, 6.367, 6.55], [2.193, 1.038, 13.397], [8.786, 3.986, 9.143], [4.925, 8.612, 6.628], [10.267, 4.519, 9.444], [4.45, 1.598, 9.119], [5.206, 7.167, 7.311], [6.022, 8.827, 15.02], [5.641, 7.363, 8.876], [8.546, 9.056, 5.71], [3.126, 7.828, 12.0], [4.771, 2.083, 7.606], [7.656, 3.997, 6.015], [1.039, 5.42, 9.844], [1.164, 9.407, 5.872], [3.706, 4.853, 8.206], [9.131, 0.048, 6.113], [4.801, 4.967, 9.419], [3.899, 6.18, 7.271], [8.132, 3.547, 10.551], [9.299, 10.493, 7.743], [8.56, 3.539, 12.112], [6.622, 9.904, 12.717], [2.786, 7.023, 13.338], [9.624, 7.906, 7.829], [2.91, 1.42, 12.018], [1.84, 8.588, 11.437], [8.808, 1.48, 14.051], [5.19, 9.991, 10.411], [0.422, 7.996, 5.464], [2.746, 0.488, 10.707], [6.132, 6.078, 11.444], [5.192, 6.38, 10.147], [3.931, 3.467, 7.374], [6.352, 2.299, 7.474], [4.395, 0.877, 6.563], [0.125, 0.099, 5.406], [2.744, 9.601, 5.613], [8.565, 8.579, 14.29], [0.973, 0.403, 14.274], [9.46, 7.758, 6.194], [7.616, 0.542, 14.712], [7.792, 2.586, 6.82], [8.871, 6.288, 5.974], [7.817, 4.738, 12.914], [7.947, 2.169, 12.81], [5.969, 6.184, 14.252], [8.246, 1.367, 5.831], [5.216, 10.126, 12.005], [8.867, 2.793, 8.032], [0.809, 1.053, 15.719], [2.251, 5.004, 8.905], [7.91, 5.144, 8.355], [0.423, 8.11, 10.771], [3.472, 9.816, 8.386], [10.409, 9.382, 9.887], [2.166, 2.194, 19.44], [2.974, 7.47, 19.753], [1.533, 9.195, 25.346], [2.786, 4.688, 16.366], [4.629, 0.676, 15.308], [5.908, 3.727, 19.343], [5.641, 5.873, 20.865], [6.776, 5.697, 25.348], [10.046, 0.608, 13.48], [0.278, 5.94, 21.312], [1.848, 7.445, 23.529], [9.591, 9.2, 25.296], [9.587, 5.704, 25.303], [3.404, 0.26, 19.611], [0.76, 2.226, 18.065], [5.628, 0.447, 24.917], [4.378, 3.954, 23.336], [8.22, 5.7, 23.826], [5.638, 9.004, 20.854], [4.418, 7.483, 21.229], [4.378, 0.447, 23.331], [7.104, 3.949, 23.533], [5.959, 7.207, 16.414], [7.102, 0.448, 23.532], [0.689, 7.25, 15.97], [4.334, 5.707, 25.294], [8.248, 7.183, 19.574], [0.888, 3.651, 20.421], [5.632, 3.949, 24.92], [4.777, 0.427, 21.107], [7.102, 7.449, 23.535], [4.654, 3.834, 21.148], [1.851, 0.447, 23.529], [9.63, 0.449, 23.342], [9.59, 2.198, 25.297], [6.777, 9.199, 25.348], [1.848, 3.951, 23.523], [2.966, 9.196, 23.812], [4.335, 9.2, 25.286], [9.757, 0.259, 21.252], [1.944, 9.346, 20.032], [0.385, 0.447, 24.924], [9.629, 3.951, 23.344], [5.628, 7.448, 24.921], [0.3, 8.872, 21.1], [0.386, 3.948, 24.924], [8.398, 4.169, 19.591], [0.383, 7.446, 24.927], [0.925, 6.226, 18.604], [1.532, 5.694, 25.347], [8.376, 9.222, 21.668], [1.533, 2.201, 25.34], [3.282, 4.097, 19.584], [1.026, 9.116, 18.322], [7.394, 2.184, 19.639], [2.968, 5.699, 23.815], [8.218, 9.199, 23.825], [4.335, 2.2, 25.285], [9.614, 4.127, 21.206], [6.776, 2.198, 25.344], [6.039, 0.628, 19.376], [0.994, 0.716, 20.395], [8.22, 2.198, 23.823], [9.368, 7.406, 21.274], [2.967, 2.2, 23.81], [5.891, 2.195, 21.374], [8.77, 2.199, 21.527], [9.63, 7.446, 23.342], [8.326, 5.678, 21.78], [1.842, 5.498, 20.156], [6.852, 5.612, 19.256], [4.377, 7.447, 23.333], [2.378, 7.379, 17.316], [3.69, 9.193, 14.879], [5.717, 2.134, 14.264], [7.776, 2.155, 17.739], [9.921, 4.775, 16.622], [10.221, 0.201, 17.612], [5.824, 3.54, 15.853], [0.94, 3.421, 16.142], [0.022, 7.776, 13.986], [3.216, 9.223, 21.745], [3.495, 2.106, 17.886], [8.808, 0.48, 19.528], [3.651, 5.361, 14.46], [1.413, 9.366, 14.314], [9.675, 6.875, 17.443], [5.899, 8.717, 17.682], [3.203, 9.361, 16.906], [10.168, 3.464, 12.305], [8.022, 3.836, 16.494], [8.843, 9.034, 17.509], [3.216, 5.66, 21.732], [9.185, 2.646, 15.064], [7.378, 9.26, 19.125], [5.225, 6.026, 18.048], [5.152, 4.092, 13.093], [7.546, 6.014, 17.175], [3.326, 2.221, 21.512], [4.61, 0.264, 17.53], [4.446, 3.968, 17.531], [4.032, 7.114, 15.803]]}, "notes_on_the_results": {"known_limit": "Where our DFT code holds a lanthanide's 4f shell in the core, it uses pslibrary's PAW files with an added f projector. That projector was set by agreement with VASP, so a repeat in VASP isn't wholly independent. "}, "run_times": ["melt and quench of 2 cells with the learned potential PET-MAD, 64 runs (174 atoms): 2,765 to 5,926 s each on 4 vCPUs (AMD EPYC, Intel Xeon).", "r²SCAN relaxation in our DFT code, 128 runs (174 atoms): 174 to 1,104 s each on 16 vCPUs (AMD EPYC, Intel Xeon).", "HSE06 single point in our DFT code, 4 runs (174 atoms): 585 to 1,023 s each on 16 vCPUs (AMD EPYC, Intel Xeon)."]}